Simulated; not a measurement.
{"formula": "Rb3NdTm2O6", "space_group": "C2/m", "property": "band gap", "method": {"name": "HSE06, without phonons or spin–orbit coupling", "program": "our DFT code", "known_error": "In our tests on crystals other than halides to which it gave 4 to 6 eV, HSE06 missed 14 measured band gaps by 0.4 eV on average, nearly always too narrow, and 28 edges of absorption by as much, either way."}, "notes": ["Real 4f levels can lie within the gap, and absorb light below it.", "Coordinates of k are in the reciprocal axes of the conventional cell.", "The remaining notes are on the crystal's structure and ground state.", "Nd and Tm are calculated as trivalent, with their 4f electrons held in the core, so those moments and levels are left out. Their PAW files are pslibrary's, regenerated with an added f projector that was set by agreement with VASP.", "Tm's empty 4f level may really lie below the conduction band, and narrow the gap."], "values": {"band_gap_eV": 4.98, "gap_type": "indirect", "valence_top_at": "Γ", "conduction_bottom_at": "zone-boundary point k = (0, 1, 0)", "least_direct_gap_eV": 5.05, "least_direct_gap_at": "zone-boundary point k = (0.5, 0.5, −0.5)"}, "structure": {"cell": {"a": 6.045, "b": 10.47, "c": 6.816, "beta": 107.18}, "sites": [["Rb", "2a", 0, 0, 0], ["Rb", "4g", 0, 0.3325, 0], ["Nd", "2d", 0, 0.5, 0.5], ["Tm", "4h", 0, 0.1666, 0.5], ["O", "4i", 0.2096, 0, 0.6758], ["O", "8j", 0.2332, 0.3255, 0.6761]], "relaxed_in": "r²SCAN", "starting_structure": "a calculated one from the Alexandria database"}, "ground_state": {"method": "r²SCAN", "program": "our DFT code", "energy_above_hull_meV_per_atom": 11, "band_gap_eV": 3.99, "magnetic_order_without_4f_moments": "none"}, "run_times": {"this_property": ["Our DFT code, HSE06 single point with band energies (12 atoms, 3×3×3 k-mesh, bands at 7 k-points): 81 s on 16 vCPUs (Intel Xeon)."]}}